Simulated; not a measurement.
{"formula": "La2Pd3AuAl4", "space_group": "P-4m2", "property": "Bader charges", "method": {"name": "r²SCAN, with Bader's analysis of the density", "program": "our DFT code", "known_error": "In our tests on over 100 crystals, our DFT code's and VASP's mean charges of an element differed by 0.01 e in the median, and by about 0.3 e at most, in perchlorates, where our DFT code's match a calculation with all the electrons."}, "notes": ["Sites are numbered by element in the order of the structure's list, and are given only where an element's atoms differ by 0.05 e or more.", "A Bader charge is not an oxidation state: in a salt it's usually smaller, and in an alloy it also counts how the atoms share the space.", "Our own script averages the atoms' charges, and gives any maximum of the density on a bond between two like atoms of a non-metal or metalloid to those atoms.", "Electrons between the atoms, as in an electride, count as an atom's unless the density has a maximum there.", "The values leave out spin–orbit coupling."], "structure": {"cell": {"a": 4.44, "c": 10.171}, "sites": [["La", "2g", 0, 0.5, 0.2492], ["Pd", "1a", 0, 0, 0], ["Pd", "2g", 0, 0.5, 0.6262], ["Au", "1b", 0.5, 0.5, 0], ["Al", "1c", 0.5, 0.5, 0.5], ["Al", "1d", 0, 0, 0.5], ["Al", "2g", 0, 0.5, 0.8728]], "relaxed_in": "r²SCAN", "starting_structure": "a calculated one from the Alexandria database"}, "values": {"mean_charges_e": {"La": 1.57, "Pd": -2.24, "Au": -1.97, "Al": 1.39}, "charges_of_unlike_sites_e": {"Pd1": -1.52, "Pd2": -2.6, "Al1": 1.32, "Al2": 1.31, "Al3": 1.47}, "mean_basin_volumes_Å3": {"La": 22.2, "Pd": 29.0, "Au": 28.4, "Al": 10.2}}, "ground_state": {"method": "r²SCAN", "program": "our DFT code", "energy_above_hull_meV_per_atom": 31, "magnetic_order": "none"}, "run_times": {"this_property": ["Our DFT code, r²SCAN single point with Bader charges (10 atoms, 432 k-points): 45 s on 4 vCPUs (AMD EPYC)."]}}